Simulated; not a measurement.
{"formula": "HfZrO4", "space_group": "P4/nbm", "property": "dielectric response", "method": {"name": "r²SCAN perturbation theory, at 0 K", "program": "dft"}, "notes": ["The indices and the reflectance, at normal incidence, hold well below the gap and above the vibrations, and the polarisability is by Clausius and Mossotti's relation. A single permittivity is a mean over directions, and the single index and the reflectance follow from the mean electronic permittivity. The principal indices are listed lowest first, and the birefringence is their spread.", "Tensors have x along a and y in the plane of a and b, and a Born tensor is that of the atom at its site's listed position, with a row for each direction of the field.", "The listed frequencies are harmonic, at Γ and transverse, with each degenerate set given once, and a negative one is imaginary. Stability away from Γ wasn't calculated.", "The values leave out spin–orbit coupling.", "The remaining notes are on the crystal's structure and ground state.", "The gap in r²SCAN is typically 20 to 30% too narrow, by our tests."], "caution": "The crystal's structure or ground state is in some doubt; see the notes after the results.", "structure": {"origin_choice": 2, "cell": {"a": 5.111, "c": 5.081}, "sites": [["Hf", "2a", 0.25, 0.25, 0], ["Zr", "2d", 0.75, 0.25, 0.5], ["O", "8m", 0.0308, 0.9692, 0.243]], "relaxed_in": "r²SCAN", "starting_structure": "a calculated one from the Alexandria database"}, "values": {"static_permittivity": null, "electronic_permittivity": 4.96, "ionic_permittivity": null, "refractive_index": 2.23, "principal_refractive_indices": [2.211, 2.211, 2.259], "birefringence": 0.047, "reflectance_below_the_gap": 0.145, "electronic_polarisability_Å3_per_formula_unit": 9.01, "static_permittivity_tensor": null, "electronic_permittivity_tensor": [[4.89, 0, 0], [0, 4.89, 0], [0, 0, 5.1]], "born_charges_e": [{"site": "Hf", "mean": 5.48, "tensor": [[5.47, 0, 0], [0, 5.47, 0], [0, 0, 5.51]]}, {"site": "Zr", "mean": 5.31, "tensor": [[5.12, 0, 0], [0, 5.12, 0], [0, 0, 5.69]]}, {"site": "O", "mean": -2.7, "tensor": [[-2.65, -0.02, -0.42], [-0.02, -2.65, 0.42], [-0.42, 0.42, -2.8]]}], "infrared_active_frequencies_cm-1": [133, 145, 195, 268, 376, 474, 577], "permittivity_that_each_adds": null, "other_optical_frequencies_cm-1": [-140, 106, 116, 118, 166, 228, 265, 279, 351, 479, 507, 536, 649, 666, 670, 711, 720], "highest_polar_longitudinal_frequency_cm-1": 722}, "ground_state": {"method": "r²SCAN", "program": "dft", "energy_above_hull_meV_per_atom": 49, "magnetic_order": "none"}, "notes_on_the_results": {"notes": ["The static permittivity is too unsure to count as a result. A vibration at Γ is imaginary, at 140i cm⁻¹, so in r²SCAN the crystal would distort, unless zero-point motion or heat holds it. The ions' response holds only at a minimum. Moving the atoms along the vibration at 140i cm⁻¹ would lower the space group to Pban. As calculated, the static permittivity would be 29.4 in the plane of a and b and 45.5 along c, with a mean of 34.7.", "The lowest optical vibration's kinetic energy is 100% O, and the highest one's 100% O.", "The structure's symmetry forbids piezoelectricity.", "The remaining notes are on the crystal's structure and ground state.", "Another structure of this formula, one from the Materials Project in space group I4_1md, lies 11 meV per atom below the crystal."], "on_the_method": {"known_error": "In our tests against measurements, in r²SCAN, electronic permittivities under 5, in transition metals' compounds, were typically 10% off (4 crystals)."}}, "run_times": {"this_property": ["r²SCAN DFPT Γ-point phonons, permittivity and Born charges with their ground state (12 atoms, 5×5×5 k-mesh, further k-points of its own for the field's response): 19 s on 16 vCPUs (AMD EPYC)."]}}